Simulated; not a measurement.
{"title": "Dissociative adsorption, on W(110), with half a layer of O in threefold hollows (2×1): Ti(NMe₂)₄ dissociates at its bond to NMe₂", "sort": "dissociative adsorption", "process": "Steps of this sort occur in chemical vapour and atomic layer deposition. These molecules and this surface are one of many combinations that were calculated for comparison, and need not be a working process.", "equation": "Ti(NMe₂)₄ → Ti(NMe₂)₃* + NMe₂*", "notation": "A star marks what is bound to the surface. NMe₂ is dimethylamido.", "surface": "W(110), with half a layer of O in threefold hollows (2×1)", "molecules": ["Ti(NMe₂)₄, tetrakis(dimethylamido)titanium (TDMAT)"], "series": [{"series": "on several surfaces: Ti(NMe₂)₄ dissociates at its bond to NMe₂", "what_changes": "the surface", "here": "W(110), with half a layer of O in threefold hollows (2×1)"}, {"series": "on W(110), with half a layer of O in threefold hollows (2×1): M(NMe₂)₄ dissociates at its bond to NMe₂", "what_changes": "the central atom M", "here": "Ti"}, {"series": "on W(110), with half a layer of O in threefold hollows (2×1): TiL₄ dissociates at its bond to L", "what_changes": "the ligand L", "here": "NMe₂"}], "method": {"slab": "The slab was cut from the bulk crystal, with 4 atomic layers. The lowest 2 are held at the bulk's places. The cell has r²SCAN+rVV10's own lattice constants. For this record DFT relaxed all but the 32 held atoms of the slab's 72 (W₆₄O₈), in a periodic cell of 10.95 by 10.95 Å at 109° (1.13 nm²) that is 27.5 Å high.", "dft": "Plane-wave PAW DFT in our DFT code, with a cutoff of 540 eV (around which the plane waves fade out), a 3×3 mesh of k-points centred on Γ, Gaussian smearing of 0.2 eV and a dipole correction. Each gas is one molecule in a box, at the same cutoff. Structures were converged on r²SCAN+rVV10's own forces, to 0.03 eV/Å unless a doubt says otherwise, by our optimiser, in which a learned potential only chooses the next point. Each energy is then a single point with a search for lower electronic states, magnetic ones included. The values in rev-vdW-DF2 and RPBE are such single points on r²SCAN+rVV10's structures, and not those methods' own minima or saddles. RPBE has no dispersion term, so can put a state that dispersion binds, as it does a large adsorbed molecule, far too high.", "search": "Paths were searched with the potential PET-MAD (PET-MAD-S 1.6, learned from r²SCAN without spin), with D3(BJ) added. From 18 choices of reacting atoms it relaxed 222 poses with the bonds half made, tried to climb from 33 of them to saddles, and drove the bonds from 20 other starts, and found 19 paths, repeats included. The choices were of these sorts: with the molecule's Ti brought to an O atom bonded to three W, and its N to a W atom bonded to one O and ten W; with the molecule's Ti brought to an O atom bonded to three W, and its N to a W atom bonded to two O and ten W; over one W atom; with the molecule's Ti brought to a W atom bonded to one O and ten W, and its N to a W atom bonded to one O and ten W; with the molecule's Ti brought to a W atom bonded to two O and ten W, and its N to a W atom bonded to one O and ten W; with the molecule's Ti brought to a W atom bonded to one O and ten W, and its N to a W atom bonded to two O and ten W; with only the ligand brought to a W atom bonded to one O and ten W. A second learned potential made 192 further searches for saddles and relaxed 200 poses of the adsorbed gas. The path that is given began as the second potential's proposal. 9 of the lowest paths were then tried in DFT. The record gives one that runs downhill from the gas if there is one, and otherwise the lowest, preferring those without side reactions. Each saddle has a negative curvature in DFT, and was followed down on both sides. A lower path, or another reaction altogether, may exist. Any barrier between the gas and the path's start wasn't searched for in DFT.", "zero_point_terms": "They are harmonic, from the vibrations of 17 atoms at and around the reacting bonds, with all the others held. Each is for r²SCAN+rVV10's own states, and needn't suit a method whose value is between others. None is given for a value whose free molecule isn't wholly among those atoms.", "warnings": "The optimiser's points go through the program's interface for dynamics, which can warn of a trajectory's energy whenever the search jumps to an unrelated structure. A real change of electronic state at a given structure shows against its single point, and is then listed as a doubt."}, "known_errors": ["This sort of step missed our check against measurements. Against 10 barriers from the gas to the dissociation of H₂, CH₄ and NH₃ on elemental metals, derived from experiments, r²SCAN+rVV10 was off by 0.34 eV on average (55% of their mean size), and too low in 9. Of 24 differences over 0.3 eV between those cases, r²SCAN+rVV10 had the right sign in 24, and was off by 0.26 eV (35%) on average. Most of the references are for a rigid face, where ours relaxes. That of H₂ on Ru is on the way in from the gas, where ours is a later saddle. No precursor was checked.", "In 97 random steps of this kind, searched with one potential, a second search with twice the tries found a path more than 0.1 eV lower, or one with no barrier, in 16, where barriers averaged 0.9 eV. Three slower ones hadn't ended, and neither search can find a mechanism that wasn't among its routes.", "On our structures, mostly of non-metals, VASP's single points repeated 133 of r²SCAN+rVV10's barriers to 0.008 eV on average (1% of their mean size), and 159 reaction energies to 0.012 eV (1%). A finer k-mesh moved such values by under 0.01 eV on average (under 1%), and by 0.17 eV at most.", "Energies are electronic ones, extrapolated to no smearing, with no zero-point, thermal or entropy terms and no spin–orbit coupling. They hold for this slab and coverage, and the slab's size wasn't varied for this case."], "reacting_bonds": {"site_and_mechanism": "with the molecule's Ti brought to an O atom bonded to three W, and its N to a W atom bonded to one O and ten W", "bonds_to_break": ["Ti73–N75"], "pairs_that_the_search_drew_together": ["Ti73–O72", "N75–W60"]}, "outcome": "One saddle was found on the path.", "values": [{"quantity": "barrier", "definition": "The energy of the saddle less that of the path's start.", "eV": {"r²SCAN+rVV10": 0.12, "rev-vdW-DF2": 0.12, "RPBE": 0.18}, "agreement": "The slab's 2 methods with dispersion span 0.00 eV, or 0% of r²SCAN+rVV10's value.", "zero_point_term_to_add_eV": {"r²SCAN+rVV10": -0.03}}, {"quantity": "saddle's energy from the gas", "definition": "The energy of the saddle less that of the reactants apart. It's negative where the saddle lies below the gas's level.", "eV": {"r²SCAN+rVV10": -1.86, "rev-vdW-DF2": -1.34, "RPBE": 2.0}, "agreement": "The slab's 2 methods with dispersion agree on the sign, and span 0.52 eV, or 28% of r²SCAN+rVV10's value. RPBE, without dispersion, has the opposite sign to r²SCAN+rVV10."}, {"quantity": "reverse barrier", "definition": "The energy of the saddle less that of the path's end.", "eV": {"r²SCAN+rVV10": 0.75, "rev-vdW-DF2": 0.83, "RPBE": 1.16}, "agreement": "The slab's 2 methods with dispersion span 0.08 eV, or 11% of r²SCAN+rVV10's value.", "zero_point_term_to_add_eV": {"r²SCAN+rVV10": -0.01}}, {"quantity": "largest rise", "definition": "Each method's own largest rise from one state to a later one, between the reactants and the products, among the states that it calculated. In r²SCAN+rVV10 it's from the path's start to the saddle.", "eV": {"r²SCAN+rVV10": 0.12, "rev-vdW-DF2": 0.12, "RPBE": 2.0}, "agreement": "The slab's 2 methods with dispersion span 0.00 eV, or 0% of r²SCAN+rVV10's value.", "zero_point_term_to_add_eV": {"r²SCAN+rVV10": -0.03}}, {"quantity": "adsorption energy", "definition": "The energy of the path's start less that of the reactants apart. It's negative where the gas binds, before it reacts. Only places near the reacting sites were searched.", "eV": {"r²SCAN+rVV10": -1.98, "rev-vdW-DF2": -1.46, "RPBE": 1.82}, "agreement": "The slab's 2 methods with dispersion agree on the sign, and span 0.52 eV, or 26% of r²SCAN+rVV10's value. RPBE, without dispersion, has the opposite sign to r²SCAN+rVV10."}, {"quantity": "reaction energy", "definition": "The energy of the path's end less that of the reactants apart. It's negative where the step releases energy. The product is the minimum in which this path ends, and may not be the lowest.", "eV": {"r²SCAN+rVV10": -2.61, "rev-vdW-DF2": -2.17, "RPBE": 0.85}, "agreement": "The slab's 2 methods with dispersion agree on the sign, and span 0.44 eV, or 17% of r²SCAN+rVV10's value. RPBE, without dispersion, has the opposite sign to r²SCAN+rVV10."}, {"quantity": "reaction energy to the lowest product found", "definition": "The same equation's energy, to the lowest product of a separate search over sites and conformers, which a learned potential proposed and DFT relaxed. No path to that product was calculated. This case's series take this value. Its route or site, before it relaxed: with the molecule's Ti brought to an O atom bonded to three W, and its N to a W atom bonded to two O and ten W. In it O72 is bonded to Ti73, W64, W60 and W61; Ti73 is bonded to N102, N93, O72, N75, O69, W57, W61 and W60; N84 is bonded to C83, C85, W52 and W64.", "eV": {"r²SCAN+rVV10": -3.3, "rev-vdW-DF2": -2.76, "RPBE": 0.57}, "agreement": "The slab's 2 methods with dispersion agree on the sign, and span 0.54 eV, or 16% of r²SCAN+rVV10's value. RPBE, without dispersion, has the opposite sign to r²SCAN+rVV10."}], "rate_constants": {"about": "log₁₀ of rates in s⁻¹ over one saddle at one site, by harmonic transition-state theory. Each takes its method's energies, and r²SCAN+rVV10's quantum vibrations of the atoms that the zero-point terms cover, with those under 50 cm⁻¹ raised to that. The spread is that of the methods with dispersion. It isn't the whole error, since tunnelling, other paths, anharmonic motion and the other atoms' entropy are left out. None is given where a barrier is too low for the theory, or from a molecule that the method binds by under 3kT. They haven't been checked against measurements, and aren't rates of growth or etching.", "tables": [{"of": "From the path's start over the saddle. The molecule can desorb instead, so this doesn't rank gases by how readily they react.", "rates": [{"celsius": 100, "log10_per_second": {"r²SCAN+rVV10": 11.6, "rev-vdW-DF2": 11.7, "RPBE": null}, "spread_in_decades": 0.1}, {"celsius": 200, "log10_per_second": {"r²SCAN+rVV10": 11.9, "rev-vdW-DF2": 12.0, "RPBE": null}, "spread_in_decades": 0.1}, {"celsius": 300, "log10_per_second": {"r²SCAN+rVV10": 12.1, "rev-vdW-DF2": 12.2, "RPBE": null}, "spread_in_decades": 0.1}, {"celsius": 400, "log10_per_second": {"r²SCAN+rVV10": 12.2, "rev-vdW-DF2": null, "RPBE": null}}]}, {"of": "Backwards from the path's end over the saddle.", "rates": [{"celsius": 100, "log10_per_second": {"r²SCAN+rVV10": 2.9, "rev-vdW-DF2": 1.8, "RPBE": -2.6}, "spread_in_decades": 1.1}, {"celsius": 200, "log10_per_second": {"r²SCAN+rVV10": 5.0, "rev-vdW-DF2": 4.2, "RPBE": 0.7}, "spread_in_decades": 0.8}, {"celsius": 300, "log10_per_second": {"r²SCAN+rVV10": 6.5, "rev-vdW-DF2": 5.8, "RPBE": 2.9}, "spread_in_decades": 0.7}, {"celsius": 400, "log10_per_second": {"r²SCAN+rVV10": 7.4, "rev-vdW-DF2": 6.9, "RPBE": 4.4}, "spread_in_decades": 0.5}]}]}, "notes": ["In the potential, 5 of the 19 paths that were found reached the product with no saddle."], "states": {"about": "All of these are r²SCAN+rVV10's, unless a key names another method. An atom's number is its place in the cell, and a bonded neighbour is any atom within about 1.3 times the sum of the covalent radii, which at a saddle can be a mere contact. Energies count from the surface before the step, with any arriving gas far away. An imaginary wavenumber is from DFT's curvature along a direction that the optimiser's model gave, so its size is a lower limit. Where a molecule has no bound empty level, its LUMO is a state of its box. A d band's centre is taken from 10 eV below the Fermi level to 5 eV above. The dipole is the whole cell's, and is positive where its positive end is on top.", "in_order": [{"state": "the surface before the step", "is": "a minimum", "bonded_neighbours_Å": {"W60": "O72 2.04, 10 W at 2.63 to 3.20", "O72": "W60 2.04, W64 2.05, W61 2.07"}, "bader_charges_e": {"W60": 0.38, "O72": -1.14}, "work_function_eV": 5.13, "d_band_centres_from_the_fermi_level_eV": {"W60": -0.55}, "dipole_e_Å": 0.0}, {"state": "the arriving gas", "is": "a molecule of TiC₈H₂₄N₄", "lengths_Å": {"Ti73–N75": 1.91}, "bonded_neighbours_Å": {"Ti73": "N84 1.91, N93 1.91, N102 1.91, N75 1.91", "N75": "C76 1.44, C74 1.45, Ti73 1.91"}, "bader_charges_e": {"Ti73": 2.07, "N75": -1.22}, "homo_lumo_gap_eV": {"r²SCAN+rVV10": 3.46}}, {"state": "the path's start", "is": "a minimum", "energy_eV": -1.98, "lengths_Å": {"Ti73–N75": 2.24, "Ti73–O72": 2.09, "N75–W60": 2.35}, "bonded_neighbours_Å": {"W60": "O72 2.10, N75 2.35, 10 W at 2.61 to 3.33", "O72": "W64 2.04, W60 2.10, W61 2.14, Ti73 2.09", "Ti73": "N93 1.91, N84 1.92, N102 2.15, N75 2.24, O72 2.09, O69 2.40, W61 3.18", "N75": "C74 1.47, C76 1.48, Ti73 2.24, W60 2.35"}, "bader_charges_e": {"W60": 0.6, "O72": -1.24, "Ti73": 2.13, "N75": -1.18, "sum over the atoms from the gas": 0.24}, "work_function_eV": 3.44, "dipole_e_Å": 1.04, "other_bonds_since_the_reactants": "W61–Ti73, W61–N102 and O69–Ti73 formed"}, {"state": "the saddle", "is": "a saddle", "energy_eV": -1.86, "lengths_Å": {"Ti73–N75": 2.61, "Ti73–O72": 2.08, "N75–W60": 2.28}, "imaginary_wavenumber_per_cm": 139, "bonded_neighbours_Å": {"W60": "O72 2.09, N75 2.28, 10 W at 2.58 to 3.29", "O72": "W64 2.06, W60 2.09, W61 2.16, Ti73 2.08", "Ti73": "N93 1.92, N84 1.93, N102 2.09, N75 2.61, O72 2.08, O69 2.20, W61 3.08", "N75": "C74 1.47, C76 1.48, W60 2.28, Ti73 2.61"}, "bader_charges_e": {"W60": 0.62, "O72": -1.25, "Ti73": 2.12, "N75": -1.2, "sum over the atoms from the gas": 0.26}, "work_function_eV": 3.4, "dipole_e_Å": 1.07, "other_bonds_since_the_reactants": "W61–Ti73, W61–N102 and O69–Ti73 formed"}, {"state": "the path's end", "is": "a minimum", "energy_eV": -2.61, "lengths_Å": {"Ti73–N75": 3.79, "Ti73–O72": 2.12, "N75–W60": 2.17}, "bonded_neighbours_Å": {"W60": "N75 2.17, O72 2.17, 10 W at 2.60 to 3.28", "O72": "W64 2.10, W61 2.13, W60 2.17, Ti73 2.12", "Ti73": "N84 1.91, N93 1.92, N102 1.94, O72 2.12, O69 2.27, W61 3.08", "N75": "C74 1.46, C76 1.48, W60 2.17, W56 2.22"}, "bader_charges_e": {"W60": 0.63, "O72": -1.25, "Ti73": 2.09, "N75": -1.17, "sum over the atoms from the gas": 0.28}, "work_function_eV": 3.53, "dipole_e_Å": 0.99, "other_bonds_since_the_reactants": "W56–N75, W61–Ti73 and O69–Ti73 formed"}]}, "structures": {"about": "Positions in Å of the reacting groups and the atoms that hold them, with the vacuum along +z. The slab is periodic in its plane, so two bonded atoms may be printed a cell apart. The minima and saddles are r²SCAN+rVV10's.", "the path's start": "W56 -3.67 2.54 12.69; W60 -1.07 2.64 12.85; W61 1.03 5.19 12.86; W64 1.84 2.56 12.69; O69 -0.54 5.96 13.96; O72 0.52 3.44 13.97; Ti73 -0.12 4.39 15.71; C74 -2.90 3.28 15.76; N75 -1.64 2.87 15.11; C76 -1.34 1.55 15.70; H77 -3.69 2.53 15.64; H78 -2.73 3.42 16.83; H79 -3.27 4.22 15.35; H80 -1.36 1.61 16.80; H81 -0.36 1.19 15.39; H82 -2.10 0.81 15.40; C83 -2.18 6.51 16.35; N84 -1.03 5.73 16.74; C85 -0.46 6.30 17.95; H86 -1.92 7.57 16.21; H87 -2.61 6.16 15.40; H88 -2.97 6.45 17.11; H89 -0.21 7.36 17.79; H90 0.45 5.78 18.25; H91 -1.18 6.26 18.79; C92 1.47 2.22 16.99; N93 0.50 3.30 17.16; C94 -0.04 3.26 18.50; H95 1.77 2.10 15.95; H96 1.03 1.27 17.32; H97 2.37 2.40 17.59; H98 -0.88 3.94 18.61; H99 -0.40 2.24 18.73; H100 0.72 3.50 19.25; C101 1.81 6.71 15.69; N102 1.73 5.34 15.16; C103 2.91 4.64 15.69; H104 0.92 7.29 15.43; H105 1.89 6.69 16.78; H106 2.70 7.22 15.32; H107 2.99 3.63 15.28; H108 3.83 5.18 15.45; H109 2.84 4.58 16.78", "the saddle": "W56 -3.63 2.55 12.75; W60 -1.05 2.64 12.81; W61 1.02 5.19 12.85; W64 1.84 2.56 12.70; O69 -0.55 5.94 13.99; O72 0.49 3.42 13.99; Ti73 -0.16 4.52 15.62; C74 -2.99 3.53 15.69; N75 -1.99 2.81 14.88; C76 -1.73 1.54 15.60; H77 -3.91 2.95 15.82; H78 -2.57 3.74 16.69; H79 -3.26 4.48 15.22; H80 -1.69 1.73 16.67; H81 -0.77 1.11 15.30; H82 -2.52 0.81 15.41; C83 -2.04 6.74 16.41; N84 -0.93 5.87 16.76; C85 -0.34 6.32 18.01; H86 -1.71 7.78 16.31; H87 -2.49 6.45 15.46; H88 -2.82 6.70 17.18; H89 -0.03 7.37 17.92; H90 0.53 5.73 18.28; H91 -1.07 6.27 18.83; C92 1.18 2.16 16.88; N93 0.27 3.29 17.03; C94 -0.30 3.25 18.37; H95 1.51 2.03 15.86; H96 0.67 1.23 17.17; H97 2.06 2.27 17.53; H98 -1.07 4.01 18.49; H99 -0.74 2.27 18.56; H100 0.48 3.41 19.13; C101 1.88 6.70 15.70; N102 1.72 5.34 15.19; C103 2.84 4.56 15.73; H104 1.04 7.34 15.42; H105 1.96 6.70 16.79; H106 2.81 7.15 15.32; H107 2.85 3.55 15.33; H108 3.80 5.03 15.48; H109 2.77 4.51 16.82", "the path's end": "W56 -3.62 2.54 12.80; W60 -1.02 2.64 12.83; W61 0.93 5.15 12.65; W64 1.83 2.57 12.72; O69 -0.36 5.99 13.97; O72 0.53 3.58 14.03; Ti73 0.59 4.87 15.71; C74 -2.58 3.88 15.41; N75 -2.30 2.70 14.58; C76 -2.17 1.60 15.55; H77 -3.51 3.74 15.96; H78 -1.77 4.04 16.13; H79 -2.71 4.79 14.81; H80 -1.35 1.83 16.24; H81 -1.93 0.65 15.07; H82 -3.10 1.47 16.12; C83 -1.54 6.92 16.56; N84 -0.33 6.17 16.77; C85 0.28 6.52 18.04; H86 -1.35 8.00 16.59; H87 -1.99 6.70 15.59; H88 -2.28 6.69 17.35; H89 0.59 7.57 18.05; H90 1.16 5.90 18.24; H91 -0.42 6.37 18.87; C92 1.28 2.20 16.76; N93 0.51 3.41 16.96; C94 -0.18 3.36 18.23; H95 1.77 2.17 15.79; H96 0.64 1.31 16.81; H97 2.05 2.09 17.54; H98 -0.85 4.21 18.35; H99 -0.78 2.44 18.31; H100 0.53 3.35 19.07; C101 2.77 6.80 16.07; N102 2.45 5.41 15.78; C103 3.52 4.54 16.27; H104 1.99 7.47 15.69; H105 2.88 6.97 17.15; H106 3.71 7.08 15.60; H107 3.40 3.52 15.90; H108 4.49 4.91 15.91; H109 3.54 4.52 17.37"}, "run_times": ["search for the step's paths with the learned potential PET-MAD and D3(BJ) (109 atoms): 4,894 s on 16 vCPUs (AMD EPYC).", "first guesses at the step's saddles with the learned potential PET-MAD and D3(BJ) (109 atoms): 719 s on 16 vCPUs (AMD EPYC).", "searches for saddles and their ends with a learned potential, and not DFT, 3 runs (109 atoms): 32 to 408 s each on one shared H100.", "turning groups about their bonds, with no energies: 3 s on 4 vCPUs (AMD EPYC).", "relaxations with a learned potential, and not DFT, 2 runs (109 atoms): 20 to 85 s each on one shared H100.", "checks of the proposed structures with the learned potential PET-MAD and D3(BJ), 2 runs (109 atoms): 33 to 130 s each on 8 vCPUs (Intel Xeon).", "r²SCAN+rVV10 relaxation in our DFT code, with the learned potential PET-MAD choosing the steps, 9 runs (72 to 109 atoms): 182 to 1,340 s each on 16 vCPUs (AMD EPYC, Intel Xeon).", "r²SCAN+rVV10 single point in our DFT code, with a search for lower electronic states, 12 runs (72 to 109 atoms): 730 to 1,974 s each on 16 vCPUs (AMD EPYC, AMD EPYC 9755, Intel Xeon, Intel Xeon 6975P-C, Intel Xeon Platinum 8488C).", "r²SCAN+rVV10 relaxation of a molecule in our DFT code, with the learned potential PET-MAD choosing the steps (37 atoms): 52 s on 16 vCPUs (AMD EPYC).", "r²SCAN+rVV10 single point of a molecule in our DFT code, with a search for lower electronic states (37 atoms): 44 s on 16 vCPUs (AMD EPYC).", "r²SCAN+rVV10 search for saddles and their ends in our DFT code, with the learned potential PET-MAD choosing the steps (109 atoms): 15,203 s on 16 vCPUs (Intel Xeon).", "search for the lowest product with the learned potential PET-MAD and D3(BJ) (109 atoms): 436 s on 16 vCPUs (AMD EPYC).", "rev-vdW-DF2 single point in our DFT code, with a search for lower electronic states, 2 runs (72 to 109 atoms): 758 to 997 s each on 16 vCPUs (AMD EPYC 9755, Intel Xeon).", "RPBE single point in our DFT code, with a search for lower electronic states, 2 runs (72 to 109 atoms): 451 to 766 s each on 16 vCPUs (Intel Xeon).", "rev-vdW-DF2 single point of a molecule in our DFT code, with a search for lower electronic states (37 atoms): 24 s on 16 vCPUs (AMD EPYC).", "RPBE single point of a molecule in our DFT code, with a search for lower electronic states (37 atoms): 13 s on 16 vCPUs (AMD EPYC).", "rev-vdW-DF2 single points on 3 structures in our DFT code, with a search for lower electronic states (109 atoms): 1,943 s on 16 vCPUs (Intel Xeon 6975P-C).", "RPBE single points on 3 structures in our DFT code, with a search for lower electronic states (109 atoms): 1,317 s on 16 vCPUs (AMD EPYC).", "r²SCAN+rVV10 force constants by finite differences in our DFT code, 5 runs (37 to 109 atoms): 469 to 7,001 s each on 16 vCPUs (AMD EPYC, Intel Xeon)."]}